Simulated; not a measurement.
{"property": "adsorption energy", "adsorbate": "CF3COOH", "adsorbate_name": "trifluoroacetic acid", "adsorbate_formula": "C2HF3O2", "surface": "bare RuAl(110)", "series": ["Adsorption of the carboxylic acids, RCOOH, on bare RuAl(110), changing the group R", "Adsorption of CF3COOH on bare silicides and aluminides, changing the compound"], "definition": "The energy of the slab with one adsorbate, less those of the relaxed clean slab and the free adsorbate, so that a negative one means binding. It has no zero-point, thermal or spin–orbit term.", "method": "Plane-wave PAW DFT, with a dipole correction and Gaussian smearing of 0.2 eV, extrapolated to none. r²SCAN+rVV10 relaxed the slabs at a cutoff of 570 eV with a shifted 2×2 mesh, and their energies are single points with a Γ-centred 3×3 mesh. rev-vdW-DF2 and vdW-DF2 each relaxed the lowest structure and its references again, with no search of its own (so a looser form may be lower in it) and with the slab scaled to its own lattice, at 510 eV (570 for vdW-DF2). The free adsorbate is in a box, at Γ with 0.01 eV of smearing. The DFT code's cutoffs are the middle of a smooth edge, and its single points have its search for lower electronic states. The slab's runs have no spin, though r²SCAN+rVV10 would lower the clean one's free energy at this smearing by 0.04 eV by making it magnetic, which is probably an artefact.", "slab": "The slab was cut from the bulk crystal, with 4 atomic layers. The lowest 2 are held at the bulk's places. Its cell has 32 Ru and 32 Al, and one adsorbate on one side, which is 1.00 per nm².", "search": "The learned potential PET-MAD with D3 and another learned potential proposed poses from 240 starts and 48 further moves. DFT took a few steps in 10 trials, and went on to relax 4. The search was for the whole molecule, and didn't look for its reactions, whose products may lie much lower. Starts were put in contact, so a barrier may lie between the gas and a structure here.", "known_errors": "Against 16 measured energies of NH₃ and small organic molecules on Cu, Ag, Au and Pt, r²SCAN+rVV10 failed our check. It missed them by 0.22 eV on average (31% of their mean), always binding too strongly, and changes between like cases by 0.22 eV (42%). The other methods' errors in the energies were 11% in rev-vdW-DF2, 34% in vdW-DF2 and 55% in RPBE (4 cases). None of those adsorbates had F. Against the RPA on its own structures, on Cu, Ru, Mo and TiN, r²SCAN+rVV10 bound molecules more strongly by 0.42 eV on average (44%, in 38 cases), and atoms and radicals by 0.45 eV (12%, in 17). rev-vdW-DF2 did so by 21% and 13%. In 70 random cases, two searches that were at least as thorough as this one differed by over 0.05 eV in five (by up to 1.2 eV, or about 50%), and in a sixth only one of them found a minimum with the molecule whole. So a lower structure is missed in a few per cent or more. In 25 cases, 1.3 to 2 times the area moved the energy by 0.02 eV on average (1%), and 0.19 at most. On ten metallic faces two more held layers moved CO's and O's energies by 0.06 eV on average (2%), and by 0.13 at most.", "adsorption_energy_eV": {"r²SCAN+rVV10": -1.41, "rev-vdW-DF2": -1.19, "vdW-DF2": -0.69}, "agreement": "The 3 functionals agree on the sign. They span 0.72 eV, or 51% of r²SCAN+rVV10's value.", "log10_of_the_desorption_rate_per_s": {"about": "Only an estimate, which takes the binding energy for the barrier. Its prefactor of 1e16 per second is assumed, and could be off by two or three powers of ten. Each 0.1 eV of error in the energy is about another, and r²SCAN+rVV10 mostly binds too strongly, so the true rate is probably higher, and may lie outside the range. A reaction may come first.", "150 °C": {"r²SCAN+rVV10": -1, "range_over_the_functionals": [-1, 8]}, "300 °C": {"r²SCAN+rVV10": 4, "range_over_the_functionals": [4, 10]}}, "in_r²SCAN+rVV10": {"geometry": {"about": "A bond here is a distance within 0.4 Å of the sum of two covalent radii, or 0.3 Å with H.", "binding": "1 of its C is bonded to 1 Ru of the surface; 1 of its O is bonded to 1 Al and 1 Ru of the surface; 1 of its O is bonded to 1 Ru of the surface.", "bonds_to_the_surface": {"adsorbate C (which had bonds to 1 C and 2 O) to surface Ru": {"ang": [2.05], "bond_index_ICOBI": [0.62]}, "adsorbate O (which had bonds to 1 C) to surface Al": {"ang": [1.93], "bond_index_ICOBI": [0.43]}, "adsorbate O (which had bonds to 1 C) to surface Ru": {"ang": [2.23], "bond_index_ICOBI": [0.23]}, "adsorbate O (which had bonds to 1 C and 1 H) to surface Ru": {"ang": [2.25], "bond_index_ICOBI": [0.19]}}, "height_of_its_lowest_O_over_the_outermost_Al_and_Ru_ang": 1.61, "its_most_changed_bonds_free_and_adsorbed_ang": {"C–O": [[1.194, 1.361], [1.335, 1.43]], "C–C": [[1.545, 1.524]], "C–F": [[1.34, 1.358], [1.326, 1.332], [1.34, 1.336]]}, "largest_move_in_the_slab_but_for_H_ang": {"Ru": 0.14}, "shortest_distance_to_its_periodic_images_ang": 7.32}, "parts_of_the_energy_eV": {"straining_the_slab": 0.19, "straining_the_adsorbate": 2.67, "joining_the_two_in_those_shapes": -4.27}, "rVV10's_term_within_the_whole_eV": -0.41, "bader_charges_e": {"net_on_the_adsorbate's_atoms": -0.97, "at_its_closest_bonds_before_and_after": {"adsorbate C (which had bonds to 1 C and 2 O)": [1.75, 0.96], "surface Al": [1.72, 2.02], "adsorbate O (which had bonds to 1 C)": [-1.18, -1.28], "adsorbate O (which had bonds to 1 C and 1 H)": [-1.14, -1.12]}}, "dipole_of_the_free_adsorbate_debye": 2.21, "work_function_clean_and_covered_eV": [4.82, 4.78], "d_band_centre_of_the_clean_site_from_the_fermi_level_eV": {"Ru": -0.92}, "other_relaxed_structures": [{"binding": "1 of its C is bonded to 1 Ru of the surface; 1 of its O is bonded to 1 Al and 1 Ru of the surface; 1 of its O is bonded to 1 Ru of the surface.", "closest_bonds": ["adsorbate C (which had bonds to 1 C and 2 O) to surface Ru, 2.07 Å", "adsorbate O (which had bonds to 1 C) to surface Al, 1.93 Å"], "energy_from_the_same_zero_eV": -1.36}, {"binding": "1 of its C is bonded to 1 Ru of the surface; 1 of its O is bonded to 1 Al and 1 Ru of the surface; 1 of its O is bonded to 1 Al of the surface.", "closest_bonds": ["adsorbate C (which had bonds to 1 C and 2 O) to surface Ru, 2.15 Å", "adsorbate O (which had bonds to 1 C) to surface Al, 1.84 Å"], "energy_from_the_same_zero_eV": -1.27}], "structure": {"about": "In Å, from the slab's nearest atom, with z along the outward normal.", "cell_ang": [[11.907, 0.0, 0.0], [-5.954, 8.42, 0.0], [0.0, 0.0, 27.0]], "adsorbate": ["O -0.72 -2.30 2.09", "C 0.67 -2.01 1.90", "O 0.90 -0.72 1.54", "C 1.41 -2.41 3.17", "F 0.83 -1.81 4.24", "F 1.34 -3.73 3.38", "F 2.68 -2.04 3.15", "H -1.10 -1.71 2.75"], "nearest_atoms_of_the_slab": ["Al 0.00 0.00 0.00", "Ru 1.42 -2.27 0.02", "Ru -1.47 -2.23 -0.03", "Al 3.02 -0.07 -0.11", "Al 0.03 -4.38 -0.12", "Ru 1.52 2.09 -0.10", "Al -2.95 -4.28 -0.08", "Ru 4.46 -2.17 -0.08", "Al -2.95 -0.12 -0.07", "Ru 1.50 -0.11 -2.10", "Al 2.99 -4.28 -0.07"]}}, "as_the_other_functionals_relaxed_it": {"rev-vdW-DF2": {"lattice_longer_by_percent": 0.5, "bond_from_its_C_to_Ru_ang": 2.06}, "vdW-DF2": {"lattice_longer_by_percent": 2.7, "bond_from_its_C_to_Ru_ang": 2.13}}, "orbital_levels_from_the_vacuum_eV": {"about": "An empty level within 1.2 eV of the vacuum is left out.", "r²SCAN+rVV10": {"free_adsorbate": {"highest_filled": -7.88, "lowest_empty": -2.14}}}, "runs_below": "They are those on the slab with its adsorbate, and any that ran out of memory. The references' had like inputs, and are left out with their warnings. The first steps were stopped after six on purpose, which the DFT code can call a failure.", "run_times": ["relaxations with a learned potential, and not DFT (72 atoms): 30 s on one shared H100.", "search for poses with the learned potential PET-MAD-S 1.6.0 and D3 (72 atoms): 552 s on 16 vCPUs (AMD EPYC).", "r²SCAN+rVV10 first steps from several poses in the DFT code, 3 runs (72 atoms): 236 to 723 s each on 8 vCPUs (AMD EPYC, Intel Xeon).", "r²SCAN+rVV10 relaxation (72 atoms): 474 s on 8 vCPUs (Intel Xeon).", "r²SCAN+rVV10 single point, 3 runs (72 atoms): 231 to 498 s each on 8 vCPUs (AMD EPYC).", "rev-vdW-DF2 relaxation (72 atoms): 115 s on 8 vCPUs (AMD EPYC).", "rev-vdW-DF2 single point (72 atoms): 57 s on 8 vCPUs (AMD EPYC).", "vdW-DF2 relaxation (72 atoms): 218 s on 8 vCPUs (Intel Xeon).", "vdW-DF2 single point (72 atoms): 87 s on 8 vCPUs (AMD EPYC)."]}